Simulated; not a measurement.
{"series": "A molecule breaks one of a surface atom's bonds (the etchant: HF; the surface: α-cristobalite SiO₂(101) with 4.9 single silanols per nm²; the site: 1; the bond: to NH₂; the atom's end groups: (NH₂); the atom's bonds to the solid: 3)", "what_changes": "the proton's relay", "about": "These values are gathered from the members' own records, and the series may have further members that aren't given here. A pair of members is compared in the methods that have both. The methods disagree on it if two put it in opposite orders, each by more than any stated margin, and it's otherwise too close to tell if one is within that margin. Signs are counted likewise. A percentage is null where the mean size is within the margin. Agreement between methods doesn't show that they're right.", "quantities": [{"quantity": "the barrier from the lowest earlier minimum on the surface to the saddle, in eV", "methods_and_checks": ["Plane-wave PAW DFT on slabs in VASP 6.6.1, with no zero-point terms. A learned potential proposed the structures, r²SCAN+rVV10 converged them, and any other method is a single point on those. Where 17 saddles from the same search were set against experiments, mostly for small molecules on silicon and metals, r²SCAN+rVV10's energy from the gas was off by 0.38 eV on average (70% of their mean size), and too low in 16. Against seven measured activation energies of eliminations from silanes, halodisilanes and germanes in the gas, r²SCAN+rVV10 with zero-point terms was off by 0.18 eV on average (8%), and missed our mark on the changes between like reactions (0.28 eV off, or about 100% of their mean size). On those molecules ωB97M-V (7%) and CCSD(T) (5%) met our marks. The highest step of one atom's removal didn't predict the measured activation energies of eight whole etches of Si and SiO₂, and missed our mark. Three of those, all by halogens or their atoms, had a stage for which no path to a stable product was found, and the other five were off by 0.8 eV on average (about 80%). These checks, and any counts of repeated searches, are from calculations in our DFT code, another code. The quickest 26 of 28 steps that were searched afresh in both codes had the same sort of outcome, though in one a search found only a part of the path. Their r²SCAN+rVV10 barriers and other energies differed by a mean 0.018 eV (under 2%), and by at most 0.05 eV but for two reaction energies (0.13 and 0.28 eV), whose searches probably found different products. The other 2 weren't compared. RPBE has no dispersion term, so can put a state that dispersion binds, as it does a large adsorbed molecule, far too high. The methods' agreement is therefore also counted without it. A value “on a cluster” is a hybrid's on the slab, corrected to the named method on a cluster that is cut from it, and so isn't independent of that hybrid's."], "members": [{"member": "H₂O", "note": "Its own record lists a doubt. In its adsorbed complex a proton is shared or has passed to a base.", "r²SCAN+rVV10": 0.75, "CCSD(T) on a cluster": 0.88, "HSE06-D3(BJ)": 0.87, "rev-vdW-DF2": 0.72, "RPBE": 0.94, "ωB97M-V on a cluster": 0.81}, {"member": "none", "r²SCAN+rVV10": 0.98, "HSE06-D3(BJ)": 1.04, "rev-vdW-DF2": 0.9, "RPBE": 1.02, "ωB97M-V on a cluster": 0.94}], "agreement": {"margin": 0.03, "all methods but CCSD(T) on a cluster and RPBE and ωB97M-V on a cluster": {"on_each_member's_sign": {"agree": 2, "disagree": 0}, "on_each_pair's_order": {"agree": 1, "disagree": 0}}, "all methods": {"on_each_member's_sign": {"agree": 2, "disagree": 0}, "on_each_pair's_order": {"agree": 1, "disagree": 0}}, "HSE06-D3(BJ) against r²SCAN+rVV10": {"on_each_member's_sign": {"agree": 2, "disagree": 0}, "on_each_pair's_order": {"agree": 1, "disagree": 0}, "mean_difference": 0.09, "mean_absolute_difference_as_percent_of_the_mean_size": 10.4, "mean_absolute_difference_in_changes_between_members_as_percent_of_their_mean_size": 26.1}, "rev-vdW-DF2 against r²SCAN+rVV10": {"on_each_member's_sign": {"agree": 2, "disagree": 0}, "on_each_pair's_order": {"agree": 1, "disagree": 0}, "mean_difference": -0.055, "mean_absolute_difference_as_percent_of_the_mean_size": 6.4, "mean_absolute_difference_in_changes_between_members_as_percent_of_their_mean_size": 21.7}, "RPBE against r²SCAN+rVV10": {"on_each_member's_sign": {"agree": 2, "disagree": 0}, "on_each_pair's_order": {"agree": 1, "disagree": 0}, "mean_difference": 0.115, "mean_absolute_difference_as_percent_of_the_mean_size": 13.3, "mean_absolute_difference_in_changes_between_members_as_percent_of_their_mean_size": 65.2}, "ωB97M-V on a cluster against r²SCAN+rVV10": {"on_each_member's_sign": {"agree": 2, "disagree": 0}, "on_each_pair's_order": {"agree": 1, "disagree": 0}, "mean_difference": 0.01, "mean_absolute_difference_as_percent_of_the_mean_size": 5.8, "mean_absolute_difference_in_changes_between_members_as_percent_of_their_mean_size": 43.5}}}, {"quantity": "the largest rise on the whole way from the reactants to the products, any desorption included, in eV", "methods_and_checks": ["Plane-wave PAW DFT on slabs in VASP 6.6.1, with no zero-point terms. A learned potential proposed the structures, r²SCAN+rVV10 converged them, and any other method is a single point on those. Where 17 saddles from the same search were set against experiments, mostly for small molecules on silicon and metals, r²SCAN+rVV10's energy from the gas was off by 0.38 eV on average (70% of their mean size), and too low in 16. Against seven measured activation energies of eliminations from silanes, halodisilanes and germanes in the gas, r²SCAN+rVV10 with zero-point terms was off by 0.18 eV on average (8%), and missed our mark on the changes between like reactions (0.28 eV off, or about 100% of their mean size). On those molecules ωB97M-V (7%) and CCSD(T) (5%) met our marks. The highest step of one atom's removal didn't predict the measured activation energies of eight whole etches of Si and SiO₂, and missed our mark. Three of those, all by halogens or their atoms, had a stage for which no path to a stable product was found, and the other five were off by 0.8 eV on average (about 80%). These checks, and any counts of repeated searches, are from calculations in our DFT code, another code. The quickest 26 of 28 steps that were searched afresh in both codes had the same sort of outcome, though in one a search found only a part of the path. Their r²SCAN+rVV10 barriers and other energies differed by a mean 0.018 eV (under 2%), and by at most 0.05 eV but for two reaction energies (0.13 and 0.28 eV), whose searches probably found different products. The other 2 weren't compared. RPBE has no dispersion term, so can put a state that dispersion binds, as it does a large adsorbed molecule, far too high. The methods' agreement is therefore also counted without it. A value “on a cluster” is a hybrid's on the slab, corrected to the named method on a cluster that is cut from it, and so isn't independent of that hybrid's."], "members": [{"member": "H₂O", "note": "Its own record lists a doubt. In its adsorbed complex a proton is shared or has passed to a base. It includes the relay's own desorption.", "r²SCAN+rVV10": 1.3, "CCSD(T) on a cluster": 1.17, "HSE06-D3(BJ)": 1.24, "rev-vdW-DF2": 1.26, "RPBE": 0.94, "ωB97M-V on a cluster": 1.19}, {"member": "none", "r²SCAN+rVV10": 0.98, "HSE06-D3(BJ)": 1.04, "rev-vdW-DF2": 0.9, "RPBE": 1.02, "ωB97M-V on a cluster": 0.94}], "agreement": {"margin": 0.03, "all methods but CCSD(T) on a cluster and RPBE and ωB97M-V on a cluster": {"on_each_member's_sign": {"agree": 2, "disagree": 0}, "on_each_pair's_order": {"agree": 1, "disagree": 0}}, "all methods": {"on_each_member's_sign": {"agree": 2, "disagree": 0}, "on_each_pair's_order": {"agree": 0, "disagree": 1}}, "HSE06-D3(BJ) against r²SCAN+rVV10": {"on_each_member's_sign": {"agree": 2, "disagree": 0}, "on_each_pair's_order": {"agree": 1, "disagree": 0}, "mean_difference": 0.0, "mean_absolute_difference_as_percent_of_the_mean_size": 5.3, "mean_absolute_difference_in_changes_between_members_as_percent_of_their_mean_size": 37.5}, "rev-vdW-DF2 against r²SCAN+rVV10": {"on_each_member's_sign": {"agree": 2, "disagree": 0}, "on_each_pair's_order": {"agree": 1, "disagree": 0}, "mean_difference": -0.06, "mean_absolute_difference_as_percent_of_the_mean_size": 5.3, "mean_absolute_difference_in_changes_between_members_as_percent_of_their_mean_size": 12.5}, "RPBE against r²SCAN+rVV10": {"on_each_member's_sign": {"agree": 2, "disagree": 0}, "on_each_pair's_order": {"agree": 0, "disagree": 1}, "mean_difference": -0.16, "mean_absolute_difference_as_percent_of_the_mean_size": 17.5, "mean_absolute_difference_in_changes_between_members_as_percent_of_their_mean_size": 125.0}, "ωB97M-V on a cluster against r²SCAN+rVV10": {"on_each_member's_sign": {"agree": 2, "disagree": 0}, "on_each_pair's_order": {"agree": 1, "disagree": 0}, "mean_difference": -0.075, "mean_absolute_difference_as_percent_of_the_mean_size": 6.6, "mean_absolute_difference_in_changes_between_members_as_percent_of_their_mean_size": 21.9}}}, {"quantity": "the saddle's energy from the gas, in eV", "methods_and_checks": ["Plane-wave PAW DFT on slabs in VASP 6.6.1, with no zero-point terms. A learned potential proposed the structures, r²SCAN+rVV10 converged them, and any other method is a single point on those. Where 17 saddles from the same search were set against experiments, mostly for small molecules on silicon and metals, r²SCAN+rVV10's energy from the gas was off by 0.38 eV on average (70% of their mean size), and too low in 16. Against seven measured activation energies of eliminations from silanes, halodisilanes and germanes in the gas, r²SCAN+rVV10 with zero-point terms was off by 0.18 eV on average (8%), and missed our mark on the changes between like reactions (0.28 eV off, or about 100% of their mean size). On those molecules ωB97M-V (7%) and CCSD(T) (5%) met our marks. The highest step of one atom's removal didn't predict the measured activation energies of eight whole etches of Si and SiO₂, and missed our mark. Three of those, all by halogens or their atoms, had a stage for which no path to a stable product was found, and the other five were off by 0.8 eV on average (about 80%). These checks, and any counts of repeated searches, are from calculations in our DFT code, another code. The quickest 26 of 28 steps that were searched afresh in both codes had the same sort of outcome, though in one a search found only a part of the path. Their r²SCAN+rVV10 barriers and other energies differed by a mean 0.018 eV (under 2%), and by at most 0.05 eV but for two reaction energies (0.13 and 0.28 eV), whose searches probably found different products. The other 2 weren't compared. RPBE has no dispersion term, so can put a state that dispersion binds, as it does a large adsorbed molecule, far too high. The methods' agreement is therefore also counted without it. A value “on a cluster” is a hybrid's on the slab, corrected to the named method on a cluster that is cut from it, and so isn't independent of that hybrid's."], "members": [{"member": "H₂O", "note": "Its own record lists a doubt. In its adsorbed complex a proton is shared or has passed to a base.", "r²SCAN+rVV10": -0.9, "CCSD(T) on a cluster": -0.53, "HSE06-D3(BJ)": -0.68, "rev-vdW-DF2": -0.81, "RPBE": -0.05, "ωB97M-V on a cluster": -0.66}, {"member": "none", "r²SCAN+rVV10": 0.11, "HSE06-D3(BJ)": 0.23, "rev-vdW-DF2": 0.09, "RPBE": 0.44, "ωB97M-V on a cluster": 0.22}], "agreement": {"margin": 0.03, "all methods but CCSD(T) on a cluster and RPBE and ωB97M-V on a cluster": {"on_each_member's_sign": {"agree": 2, "disagree": 0}, "on_each_pair's_order": {"agree": 1, "disagree": 0}}, "all methods": {"on_each_member's_sign": {"agree": 2, "disagree": 0}, "on_each_pair's_order": {"agree": 1, "disagree": 0}}, "HSE06-D3(BJ) against r²SCAN+rVV10": {"on_each_member's_sign": {"agree": 2, "disagree": 0}, "on_each_pair's_order": {"agree": 1, "disagree": 0}, "mean_difference": 0.17, "mean_absolute_difference_as_percent_of_the_mean_size": 33.7, "mean_absolute_difference_in_changes_between_members_as_percent_of_their_mean_size": 9.9}, "rev-vdW-DF2 against r²SCAN+rVV10": {"on_each_member's_sign": {"agree": 2, "disagree": 0}, "on_each_pair's_order": {"agree": 1, "disagree": 0}, "mean_difference": 0.035, "mean_absolute_difference_as_percent_of_the_mean_size": 10.9, "mean_absolute_difference_in_changes_between_members_as_percent_of_their_mean_size": 10.9}, "RPBE against r²SCAN+rVV10": {"on_each_member's_sign": {"agree": 2, "disagree": 0}, "on_each_pair's_order": {"agree": 1, "disagree": 0}, "mean_difference": 0.59, "mean_absolute_difference_as_percent_of_the_mean_size": 116.8, "mean_absolute_difference_in_changes_between_members_as_percent_of_their_mean_size": 51.5}, "ωB97M-V on a cluster against r²SCAN+rVV10": {"on_each_member's_sign": {"agree": 2, "disagree": 0}, "on_each_pair's_order": {"agree": 1, "disagree": 0}, "mean_difference": 0.175, "mean_absolute_difference_as_percent_of_the_mean_size": 34.7, "mean_absolute_difference_in_changes_between_members_as_percent_of_their_mean_size": 12.9}}}, {"quantity": "the adsorption energy, in eV", "methods_and_checks": ["Plane-wave PAW DFT on slabs in VASP 6.6.1, with no zero-point terms. A learned potential proposed the structures, r²SCAN+rVV10 converged them, and any other method is a single point on those. Where 17 saddles from the same search were set against experiments, mostly for small molecules on silicon and metals, r²SCAN+rVV10's energy from the gas was off by 0.38 eV on average (70% of their mean size), and too low in 16. Against seven measured activation energies of eliminations from silanes, halodisilanes and germanes in the gas, r²SCAN+rVV10 with zero-point terms was off by 0.18 eV on average (8%), and missed our mark on the changes between like reactions (0.28 eV off, or about 100% of their mean size). On those molecules ωB97M-V (7%) and CCSD(T) (5%) met our marks. The highest step of one atom's removal didn't predict the measured activation energies of eight whole etches of Si and SiO₂, and missed our mark. Three of those, all by halogens or their atoms, had a stage for which no path to a stable product was found, and the other five were off by 0.8 eV on average (about 80%). These checks, and any counts of repeated searches, are from calculations in our DFT code, another code. The quickest 26 of 28 steps that were searched afresh in both codes had the same sort of outcome, though in one a search found only a part of the path. Their r²SCAN+rVV10 barriers and other energies differed by a mean 0.018 eV (under 2%), and by at most 0.05 eV but for two reaction energies (0.13 and 0.28 eV), whose searches probably found different products. The other 2 weren't compared. RPBE has no dispersion term, so can put a state that dispersion binds, as it does a large adsorbed molecule, far too high. The methods' agreement is therefore also counted without it. A value “on a cluster” is a hybrid's on the slab, corrected to the named method on a cluster that is cut from it, and so isn't independent of that hybrid's."], "members": [{"member": "H₂O", "note": "Its own record lists a doubt. In its adsorbed complex a proton is shared or has passed to a base.", "r²SCAN+rVV10": -1.65, "CCSD(T) on a cluster": -1.4, "HSE06-D3(BJ)": -1.55, "rev-vdW-DF2": -1.53, "RPBE": -0.99, "ωB97M-V on a cluster": -1.47}, {"member": "none", "r²SCAN+rVV10": -0.87, "HSE06-D3(BJ)": -0.8, "rev-vdW-DF2": -0.81, "RPBE": -0.58, "ωB97M-V on a cluster": -0.72}], "agreement": {"margin": 0.03, "all methods but CCSD(T) on a cluster and RPBE and ωB97M-V on a cluster": {"on_each_member's_sign": {"agree": 2, "disagree": 0}, "on_each_pair's_order": {"agree": 1, "disagree": 0}}, "all methods": {"on_each_member's_sign": {"agree": 2, "disagree": 0}, "on_each_pair's_order": {"agree": 1, "disagree": 0}}, "HSE06-D3(BJ) against r²SCAN+rVV10": {"on_each_member's_sign": {"agree": 2, "disagree": 0}, "on_each_pair's_order": {"agree": 1, "disagree": 0}, "mean_difference": 0.085, "mean_absolute_difference_as_percent_of_the_mean_size": 6.7, "mean_absolute_difference_in_changes_between_members_as_percent_of_their_mean_size": 3.8}, "rev-vdW-DF2 against r²SCAN+rVV10": {"on_each_member's_sign": {"agree": 2, "disagree": 0}, "on_each_pair's_order": {"agree": 1, "disagree": 0}, "mean_difference": 0.09, "mean_absolute_difference_as_percent_of_the_mean_size": 7.1, "mean_absolute_difference_in_changes_between_members_as_percent_of_their_mean_size": 7.7}, "RPBE against r²SCAN+rVV10": {"on_each_member's_sign": {"agree": 2, "disagree": 0}, "on_each_pair's_order": {"agree": 1, "disagree": 0}, "mean_difference": 0.475, "mean_absolute_difference_as_percent_of_the_mean_size": 37.7, "mean_absolute_difference_in_changes_between_members_as_percent_of_their_mean_size": 47.4}, "ωB97M-V on a cluster against r²SCAN+rVV10": {"on_each_member's_sign": {"agree": 2, "disagree": 0}, "on_each_pair's_order": {"agree": 1, "disagree": 0}, "mean_difference": 0.165, "mean_absolute_difference_as_percent_of_the_mean_size": 13.1, "mean_absolute_difference_in_changes_between_members_as_percent_of_their_mean_size": 3.8}}}, {"quantity": "the reaction energy, in eV", "methods_and_checks": ["Plane-wave PAW DFT on slabs in VASP 6.6.1, with no zero-point terms. A learned potential proposed the structures, r²SCAN+rVV10 converged them, and any other method is a single point on those. Where 17 saddles from the same search were set against experiments, mostly for small molecules on silicon and metals, r²SCAN+rVV10's energy from the gas was off by 0.38 eV on average (70% of their mean size), and too low in 16. Against seven measured activation energies of eliminations from silanes, halodisilanes and germanes in the gas, r²SCAN+rVV10 with zero-point terms was off by 0.18 eV on average (8%), and missed our mark on the changes between like reactions (0.28 eV off, or about 100% of their mean size). On those molecules ωB97M-V (7%) and CCSD(T) (5%) met our marks. The highest step of one atom's removal didn't predict the measured activation energies of eight whole etches of Si and SiO₂, and missed our mark. Three of those, all by halogens or their atoms, had a stage for which no path to a stable product was found, and the other five were off by 0.8 eV on average (about 80%). These checks, and any counts of repeated searches, are from calculations in our DFT code, another code. The quickest 26 of 28 steps that were searched afresh in both codes had the same sort of outcome, though in one a search found only a part of the path. Their r²SCAN+rVV10 barriers and other energies differed by a mean 0.018 eV (under 2%), and by at most 0.05 eV but for two reaction energies (0.13 and 0.28 eV), whose searches probably found different products. The other 2 weren't compared. RPBE has no dispersion term, so can put a state that dispersion binds, as it does a large adsorbed molecule, far too high. The methods' agreement is therefore also counted without it. A value “on a cluster” is a hybrid's on the slab, corrected to the named method on a cluster that is cut from it, and so isn't independent of that hybrid's. A relay comes back unchanged, so it can't change this energy. Any differences here only show which forms of the surface and the product each case's search found."], "members": [{"member": "H₂O", "note": "Its own record lists a doubt. In its adsorbed complex a proton is shared or has passed to a base. It's to the lowest product found. The path's own is -0.62 eV in r²SCAN+rVV10.", "r²SCAN+rVV10": -0.73, "HSE06-D3(BJ)": -0.64, "rev-vdW-DF2": -0.63, "RPBE": -0.84}, {"member": "none", "r²SCAN+rVV10": -0.73, "HSE06-D3(BJ)": -0.64, "rev-vdW-DF2": -0.62, "RPBE": -0.84, "ωB97M-V on a cluster": -0.68}], "agreement": {"margin": 0.03, "all methods but RPBE and ωB97M-V on a cluster": {"on_each_member's_sign": {"agree": 2, "disagree": 0}, "on_each_pair's_order": {"agree": 0, "disagree": 0, "too_close_to_tell": 1}}, "all methods": {"on_each_member's_sign": {"agree": 2, "disagree": 0}, "on_each_pair's_order": {"agree": 0, "disagree": 0, "too_close_to_tell": 1}}, "HSE06-D3(BJ) against r²SCAN+rVV10": {"on_each_member's_sign": {"agree": 2, "disagree": 0}, "on_each_pair's_order": {"agree": 0, "disagree": 0, "too_close_to_tell": 1}, "mean_difference": 0.09, "mean_absolute_difference_as_percent_of_the_mean_size": 12.3, "mean_absolute_difference_in_changes_between_members_as_percent_of_their_mean_size": null}, "rev-vdW-DF2 against r²SCAN+rVV10": {"on_each_member's_sign": {"agree": 2, "disagree": 0}, "on_each_pair's_order": {"agree": 0, "disagree": 0, "too_close_to_tell": 1}, "mean_difference": 0.105, "mean_absolute_difference_as_percent_of_the_mean_size": 14.4, "mean_absolute_difference_in_changes_between_members_as_percent_of_their_mean_size": null}, "RPBE against r²SCAN+rVV10": {"on_each_member's_sign": {"agree": 2, "disagree": 0}, "on_each_pair's_order": {"agree": 0, "disagree": 0, "too_close_to_tell": 1}, "mean_difference": -0.11, "mean_absolute_difference_as_percent_of_the_mean_size": 15.1, "mean_absolute_difference_in_changes_between_members_as_percent_of_their_mean_size": null}}}]}